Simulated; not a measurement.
{"formula": "Mg2Au3Al", "space_group": "Cmmm", "property": "surface energy and work function", "of": {"face": "(1 3 0)", "terminations": ["Au, with Au at 0.13 Å and Mg2Al at 1.62 Å beneath it as cut", "Au, with Mg2Al at 1.49 Å beneath it as cut"]}, "method": {"name": "r²SCAN on a slab", "program": "dft", "known_error": "In our r²SCAN tests, work functions were 0.2 eV too low on average and up to 0.7 (37 faces of 16 crystals), and five elements' mean surface energies within 21% of measurement; compounds' are untested."}, "notes": ["The surface stress is rough: in our test on one face of a metal, it went from 0.8 to 1.9 N/m with the mesh and the thickness.", "The cut parts a slightly buckled plane of atoms, and a face that ends in the whole plane can have very different values.", "The cut breaks 31.8 Mg–Au (2.81 to 2.90 Å), 6.4 Au–Al (2.79 Å), 6.4 Au–Au (3.12 Å) and 3.2 Mg–Mg (3.13 Å) bonds per nm², for the two new faces together.", "The slab's two sides differ, so its energy and stress are their means, and any pair of numbers is in the order of the terminations.", "The slab is bare and stoichiometric. A learned potential (PET-OMat) chose its cut and starting positions, from which r²SCAN relaxed it, with its middle held. A reconstruction may have been missed, and no other thickness was tried.", "The values leave out spin–orbit coupling."], "values": {"mean_surface_energy_J_per_m2": 1.18, "work_function_eV": [4.66, 4.13], "mean_tensile_surface_stress_averaged_over_directions_N_per_m": 1.1, "outer_atoms_move_out_from_slab_middle_A": [{"Au": -0.28}, {"Au": -0.04}]}, "structure": {"cell": {"a": 4.556, "b": 13.851, "c": 3.234}, "sites": [["Mg", "4i", 0, 0.3277, 0], ["Au", "2c", 0.5, 0, 0.5], ["Au", "4j", 0, 0.1536, 0.5], ["Al", "2a", 0, 0, 0]], "relaxed_in": "r²SCAN", "starting_structure": "a calculated one from the Alexandria database", "slab": {"atoms": 30, "thickness_A": 16.2, "surface_cell": {"a": 3.23, "b": 9.73, "gamma": 90.0}}}, "ground_state": {"method": "r²SCAN", "program": "dft", "energy_above_hull_meV_per_atom": 26, "magnetic_order": "none"}, "notes_on_the_results": {"notes": ["Another cut of this face gives 1.16 J/m².", "Another cut of this face gives 1.18 J/m²."]}, "run_times": {"this_property": ["The learned potential PET-OMat, first guess at the structure, which DFT may not use (6 atoms): 7 s on 4 vCPUs (AMD EPYC).", "The learned potential PET-OMat, screening and relaxations of candidate slabs, 3 runs (at most 112 atoms): from 41 s (1 face) to 3.1 min (13 faces) on 16 vCPUs, summing to 4.5 min.", "r²SCAN relaxation in a fixed cell, 6 runs (cell with vacuum, 4 steps): from 23 s (12 atoms, 96 k-points) to 2.4 min (60 atoms, 24 k-points) on 16 vCPUs, summing to 7.3 min.", "r²SCAN single point (12 atoms, 204 k-points, cell with vacuum): 57 s on 4 vCPUs (Intel Xeon).", "r²SCAN single point, 10 runs: from 8 s (6 atoms, 2,040 k-points) to 2.7 min (60 atoms, 54 k-points, cell with vacuum) on 16 vCPUs, summing to 9.6 min.", "Together these used 5.8 vCPU-hours.", "These runs were for 6 cuts of its faces together."]}}